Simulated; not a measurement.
{"formula": "Sr8Cr3RuO16", "space_group": "I422", "property": "effective masses", "method": {"name": "r²SCAN+U without spin–orbit coupling or phonons, as the bare bands' conductivity masses, averaged over each edge's carriers at 300 K", "program": "The DFT code and BoltzTraP2 26.3.1"}, "notes": ["A carrier's mass is the harmonic mean over directions.", "The distance to the next band is the least at one k-point, among the states within 0.1 eV of the edge.", "The masses are averaged over magnetic domains.", "A density-of-states mass is that of one band with both spins which would hold as many carriers.", "The moments are held in their order, which a real crystal may have lost at 300 K. Another order, even of nearly the same energy, can halve or double a heavy mass.", "Values are capped at 50 mₑ. A heavier mass is only rough, and the interpolation's noise can make it far too light.", "The calculated cell is nearly 4 copies of a smaller one. That folds the bands, so the next band can be the same one, brought from another wavevector.", "These masses can depend strongly on the U, and with the same U two codes differed by a quarter in one of our tests. Real carriers in such a crystal may hop as small polarons, which are left out.", "The remaining notes are on the crystal's structure and ground state.", "r²SCAN+U can choose the wrong magnetic order, or give one to a crystal that really has none.", "With a U, an order of the d orbitals can distort a crystal far more than it really does."], "caution": "Some of these results are doubtful; see the notes after them.", "values": {"electron_mass_mₑ": 33, "electron_masses_by_direction_mₑ": {"in the ab plane": 22, "along c": "over 50"}, "electron_density_of_states_mass_mₑ": 21, "effective_density_of_conduction_states_at_300_K_per_cm3": 2.4e+21, "distance_to_the_next_conduction_band_of_its_spin_eV": 0.29, "distance_to_the_conduction_bottom_of_the_other_spin_eV": 0.0, "hole_mass_mₑ": 2.4, "hole_masses_by_direction_mₑ": {"in the ab plane": 1.6, "along c": "over 50"}, "hole_density_of_states_mass_mₑ": 1.9, "effective_density_of_valence_states_at_300_K_per_cm3": 6.8e+19, "distance_to_the_next_valence_band_of_its_spin_eV": 0.17, "distance_to_the_valence_top_of_the_other_spin_eV": 0.23}, "structure": {"cell": {"a": 5.433, "c": 25.07}, "sites": [["Sr", "4e", 0, 0, 0.1787], ["Sr", "4e", 0, 0, 0.3199], ["Sr", "8f", 0, 0.5, 0.0738], ["Cr", "2a", 0, 0, 0], ["Cr", "4d", 0, 0.5, 0.25], ["Ru", "2b", 0, 0, 0.5], ["O", "4e", 0, 0, 0.0807], ["O", "4e", 0, 0, 0.4197], ["O", "8f", 0, 0.5, 0.173], ["O", "8g", 0.2507, 0.2507, 0], ["O", "8j", 0.2444, 0.7444, 0.25]], "relaxed_in": "r²SCAN+U (U = 1 eV on Cr)", "starting_structure": "a guess, made by putting other elements into another crystal's structure, and relaxing or resizing it with learned potentials"}, "ground_state": {"method": "r²SCAN+U", "program": "dft", "energy_above_hull_meV_per_atom": 0, "magnetic_order": "ferrimagnetic"}, "notes_on_the_results": {"notes": ["Electrons: 21.9 mₑ in the ab plane and 2200 along c, with a harmonic mean of 32.7. Their density-of-states mass, that of one band with both spins which would hold as many carriers as all their valleys do, is 20.7 mₑ. At the edge's own wavevector, the next band of its spin lies 0.34 eV higher. Among the states within 0.1 eV of the edge, that vertical distance falls to about 0.29 eV. The other spin's edge lies at about the same level.", "Holes: 1.61 mₑ in the ab plane and 1400 along c, with a harmonic mean of 2.41. Their density-of-states mass, that of one band with both spins which would hold as many carriers as all their valleys do, is 1.95 mₑ. At the edge's own wavevector, the next band of its spin lies 0.23 eV lower. Among the states within 0.1 eV of the edge, that vertical distance falls to about 0.17 eV. The other spin's edge lies about 0.23 eV lower.", "The gap of these bands, 0.59 eV, is well under HSE06's, 1.86, but HSE06 can overstate the gaps of such compounds, so either may be the nearer.", "The real crystal may be a metal, without these band edges.", "The remaining notes are on the crystal's structure and ground state.", "The crystal's structure is within 0.1 Å of space group I4/mmm.", "The crystal's relaxation began in space group I4/mmm with 28 atoms in the primitive cell, and didn't keep that symmetry.", "The crystal has moments on Ru, which has no U, and in our tests on such compounds the gap in r²SCAN+U was typically a third of HSE06's.", "The ground state leaves out spin–orbit coupling, which is strong on Ru, and can change or remove the moments, and with them the order and any gap."], "on_the_method": {"known_error": "We have no test on magnets or on bands as narrow as its electrons', whose masses depend strongly on the functional and the U, and whose real carriers often hop as small polarons."}}, "run_times": {"this_property": ["r²SCAN+U single point with band energies, 6 runs (28 atoms, 100 k-points, spin-polarised): from 35 s (bands at 2 k-points) to 4.5 min (bands at 320 k-points) on 16 vCPUs (AMD EPYC), summing to 15 min.", "BoltzTraP2, band interpolation and Boltzmann transport (28 atoms, 12 bands, 460 irreducible k-points): 5 s on 4 vCPUs (AMD EPYC).", "Together these used 3.9 vCPU-hours."]}}